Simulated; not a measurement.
{"formula": "AlPSe2S2", "space_group": "P222", "property": "Seebeck coefficient against doping and temperature", "of": {"carriers": "holes"}, "method": {"name": "Boltzmann equation at a constant relaxation time, on HSE06's bands with spin–orbit coupling, as our own script fitted them to its levels and r²SCAN's", "program": "The DFT code and BoltzTraP2 26.3.1", "known_error": "In our only tests with gaps over 1 eV in r²SCAN, on three oxides and TiCoSb, whose gaps reach 2.2 eV, it fell short of all 14 measured coefficients, typically by a third. Our checks add no k-points between the lines that a note describes, so a value can occasionally be off by several times what they show, above all where many bands cross near an edge, as in a supercell."}, "notes": ["Each mass is that of one parabolic band with as many holes and the same conductivity or Seebeck coefficient.", "While one sign of carrier conducts, the coefficient depends on how the relaxation time changes with energy, and not on its length. The second set of values has scattering in proportion to the density of states, which in doped crystals missed measurements by more, nearly always falling short, and sometimes had the wrong sign.", "The highest power factor is sought among the dopings of 10¹⁷ to 10²¹ per cm³ that give the coefficient the carriers' own sign, and leave the Fermi level within 0.5 eV of the gap.", "Doping only moves the Fermi level in the static crystal's bands, which is crude at 10²¹ per cm³. Phonon drag and polarons are left out, and whether the crystal can be so doped or so heated isn't calculated.", "The remaining notes are on the crystal's structure and ground state.", "The gap in r²SCAN+rVV10 is typically 20 to 30% too narrow, by our tests."], "caution": "Some of these results are doubtful; see the notes after them.", "values": {"net_doping_per_cm3": [1e+18, 1e+19, 1e+20, 1e+21], "seebeck_coefficient_microvolt_per_K": {"300 K": [557, 360, 176, 42], "600 K": [644, 446, 251, 77], "900 K": [685, 487, 290, 100]}, "seebeck_coefficient_with_scattering_by_density_of_states_microvolt_per_K": {"300 K": [498, 302, 127, 25], "600 K": [598, 400, 211, 56], "900 K": [649, 451, 257, 81]}, "seebeck_coefficient_by_axis_microvolt_per_K": {"a": {"300 K": [566, 369, 185, 50], "600 K": [656, 458, 263, 90], "900 K": [698, 500, 303, 113]}, "b": {"300 K": [562, 365, 181, 29], "600 K": [639, 441, 244, 50], "900 K": [669, 471, 272, 69]}, "c": {"300 K": [501, 303, 106, null], "600 K": [555, 356, 155, null], "900 K": [593, 395, 196, null]}}, "conductivity_over_relaxation_time_1e18_per_ohm_m_s": {"300 K": [0.017, 0.17, 1.6, 12], "600 K": [0.015, 0.15, 1.4, 12], "900 K": [0.013, 0.13, 1.3, 10]}, "conductivity_over_relaxation_time_by_axis_1e18_per_ohm_m_s": {"a": {"300 K": [0.029, 0.29, 2.9, 25], "600 K": [0.027, 0.27, 2.7, 24], "900 K": [0.025, 0.25, 2.5, 23]}, "b": {"300 K": [0.016, 0.16, 1.5, 12], "600 K": [0.014, 0.14, 1.3, 9.8], "900 K": [0.012, 0.12, 1.1, 8.2]}, "c": {"300 K": [0.0064, 0.062, 0.47, null], "600 K": [0.003, 0.029, 0.24, null], "900 K": [0.0017, 0.017, 0.15, null]}}, "fermi_level_below_the_valence_band_top_eV": {"300 K": [-0.1, -0.04, 0.03, 0.19], "600 K": [-0.26, -0.14, -0.02, 0.18], "900 K": [-0.45, -0.27, -0.08, 0.17]}, "conductivity_mass_in_electron_masses": {"300 K": [1.6, 1.6, 1.7, 2.3], "600 K": [1.9, 1.9, 2.0, 2.4], "900 K": [2.2, 2.2, 2.2, 2.7]}, "seebeck_mass_in_electron_masses": {"300 K": [1.6, 1.6, 1.7, 1.4], "600 K": [1.6, 1.6, 1.6, 1.3], "900 K": [1.5, 1.5, 1.4, 1.2]}, "highest_power_factor_over_relaxation_time_1e10_W_per_m_K2_s": {"300 K": 5.2, "600 K": 11, "900 K": 14}, "doping_at_that_power_factor_per_cm3": {"300 K": 2e+20, "600 K": 3e+20, "900 K": 4e+20}, "seebeck_coefficient_at_that_power_factor_microvolt_per_K": {"300 K": 147, "600 K": 166, "900 K": 178}, "gap_of_these_bands_eV": 2.5}, "structure": {"cell": {"a": 5.672, "b": 5.939, "c": 9.637}, "sites": [["Al", "1a", 0, 0, 0], ["Al", "1f", 0.5, 0, 0.5], ["P", "1b", 0.5, 0, 0], ["P", "1h", 0.5, 0.5, 0.5], ["Se", "4u", 0.275, 0.2716, 0.3749], ["S", "4u", 0.2748, 0.1989, 0.8847]], "relaxed_in": "r²SCAN+rVV10", "starting_structure": "a calculated one, made by putting other elements into a structure from the Materials Project or the Crystallography Open Database and relaxing it with the learned potential PET-OMat"}, "ground_state": {"method": "r²SCAN+rVV10", "program": "dft", "energy_above_hull_meV_per_atom": 35, "magnetic_order": "none"}, "notes_on_the_results": {"notes": ["The bands are r²SCAN's, corrected by a fit to HSE06's own levels at 38 k-points. Near the edges the fit misses a point that is left out of it by about 3 meV, on average.", "The bands have a gap of 2.50 eV, against a gap of 1.85 eV in r²SCAN with spin–orbit coupling.", "Within 0.3 eV of their top, the valence bands have maxima at the zone-boundary point k = (0.5, 0, 0) (one valley). Here k is in the reciprocal axes of the conventional cell. Valleys with a barrier of under 15 meV between them count as one. Where two bands cross, the interpolation can make the crossing look like a valley.", "The sums count the calculated bands' states within 1.2 eV of the band edges, with BoltzTraP2's limit on the Fermi function's argument (fd._FD_XMAX) set to 60. For the second set, our script finds the mean squared velocity at each energy in bins of 0.005 meV, on up to eight randomly shifted k-meshes.", "BoltzTraP2 interpolated the bands from 328 k-points that symmetry leaves distinct, and misses further points near the edges by about 1 meV. The crystal's lattice planes lie up to 9.6 Å apart, so each k-point near a band edge was put on a line of 12 across the zone, at right angles to those planes. As a check, the sums were repeated with lines of half as many, and with a Fourier series that is smoother from one line to the next, each time with other random shifts. That changes the given tables of Seebeck coefficients and conductivities by 1% or less, with a coefficient's size taken as at least 86 μV/K and at most 500. The values along an axis are null wherever it conducts under 2% as well as the best, since the fit's errors of a few meV can exceed the bands' own dispersion along it.", "The values without an axis are for grains of all orientations side by side. It can conduct under 5% as well along c as it does at best, so the coefficient there is of little use.", "The remaining notes are on the crystal's structure and ground state.", "The crystal's relaxation moved far from the starting structure."]}, "run_times": {"this_property": ["r²SCAN single point, 2 runs (12 atoms): 11 s (120 k-points) and 12 s (36 k-points) on 4 vCPUs (AMD EPYC).", "r²SCAN single point with band energies, 2 runs (12 atoms, 36 k-points): 17 s (bands at 26 k-points) and 22 s (bands at 67 k-points) on 4 vCPUs.", "r²SCAN+SOC single point with band energies, 5 runs (12 atoms, 36 k-points): from 13 s (bands at 4 k-points) to 62 s (bands at 134 k-points) on 16 vCPUs, summing to 2.1 min.", "Gaussian-process model of a hybrid's correction to the bands, 3 runs: 1 to 2 s each on 4 vCPUs (Intel Xeon), summing to 4 s.", "HSE06+SOC single point with band energies, 2 runs (12 atoms, 18 k-points, light settings): 2.0 min (bands at 12 k-points) and 2.8 min (bands at 18 k-points) on 16 vCPUs (AMD EPYC).", "r²SCAN+SOC single point with band energies, 2 runs (12 atoms, 36 k-points): 66 s (bands at 97 k-points) and 1.7 min (bands at 98 k-points) on 16 vCPUs (Intel Xeon).", "BoltzTraP2, band interpolation and Boltzmann transport, 3 runs (12 atoms, 14 bands): from 14 s to 15 s (both of those: 328 irreducible k-points) on 4 vCPUs (AMD EPYC), summing to 44 s.", "BoltzTraP2, band interpolation and search for valleys (12 atoms, 14 bands, 139 irreducible k-points): 3 s on 4 vCPUs (AMD EPYC).", "Together these used 2.7 vCPU-hours."]}}